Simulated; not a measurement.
{"formula": "RbSnSe2S", "space_group": "P-1", "property": "band gap", "method": {"name": "HSE06, without phonons or spin–orbit coupling, but for the values that name the coupling", "program": "dft", "known_error": "In our tests on 150 semiconductors to which it gave 1 to 4 eV, HSE06 missed the measured gap by 0.3 eV on average, and was up to about 1 eV too narrow in ionic ones."}, "notes": ["HSE06's band edges were sought on its k-mesh, at points where the ground state's bands lie at or near their edges, and where its own levels pointed to a narrower gap. So a place that symmetry doesn't fix is usually taken from those bands, and is only rough.", "The change that spin–orbit coupling makes to the gap is from HSE06 made self-consistent with it.", "Coordinates of k are in the reciprocal axes of the conventional cell."], "structure": {"cell": {"a": 6.879, "b": 6.612, "c": 8.004, "alpha": 93.5, "beta": 115.84, "gamma": 109.03}, "sites": [["Rb", "2i", 0.2483, 0.1803, 0.3806], ["Sn", "2i", 0.2216, 0.5214, 0.93], ["Se", "2i", 0.1874, 0.6366, 0.6155], ["Se", "2i", 0.3236, 0.1854, 0.9421], ["S", "2i", 0.2264, 0.6768, 0.2157]], "relaxed_in": "r²SCAN+rVV10", "starting_structure": "a calculated one from the Open Quantum Materials Database"}, "values": {"band_gap_eV": 1.78, "gap_type": "indirect", "valence_top_at": "zone-boundary point k = (0.5, −0.5, 0)", "conduction_bottom_at": "zone-boundary point k = (0, 0.5, 0)", "least_direct_gap_eV": 2.2, "least_direct_gap_at": "near k = (0.09, −0.41, 0.01)", "band_gap_with_spin_orbit_eV": 1.77, "least_direct_gap_with_spin_orbit_eV": 2.19}, "ground_state": {"method": "r²SCAN+rVV10", "program": "dft", "energy_above_hull_meV_per_atom": 2, "band_gap_eV": 1.21, "band_gap_with_spin_orbit_eV": 1.21, "magnetic_order": "none"}, "run_times": {"this_property": ["HSE06 single point with band energies (10 atoms, 60 k-points, bands at 7 k-points): 40 s on 32 vCPUs (Intel Xeon).", "HSE06 single point with band energies (10 atoms, 18 k-points, bands at 3 k-points): 14 s on 16 vCPUs (AMD EPYC).", "HSE06+SOC single point with band energies (10 atoms, 18 k-points, bands at 3 k-points): 58 s on 16 vCPUs (AMD EPYC).", "Together these used 41 vCPU-minutes."]}}